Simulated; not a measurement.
{"formula": "MoAl5", "space_group": "P6_322", "property": "surface energy and work function", "of": {"face": "(1 0 -1 0)", "terminations": ["MoAl3, with MoAl3 at 1.39 Å beneath it as cut", "4 Al, with MoAl3 at 1.42 Å beneath it as cut"]}, "method": {"name": "r²SCAN on a slab", "program": "dft", "known_error": "In our r²SCAN tests, work functions were 0.2 eV too low on average and up to 0.7 (37 faces of 16 crystals), and five elements' mean surface energies within 21% of measurement; compounds' are untested."}, "notes": ["The surface stress is rough: in our test on one face of a metal, it went from 0.8 to 1.9 N/m with the mesh and the thickness.", "The cut breaks 39.5 Al–Al (2.74 to 2.85 Å) and 16.3 Mo–Al (2.74 to 2.81 Å) bonds per nm², for the two new faces together.", "The slab's two sides differ, so its energy and stress are their means, and any pair of numbers is in the order of the terminations.", "The slab is bare and stoichiometric. A learned potential (PET-OMat) chose its cut and starting positions, from which r²SCAN relaxed it, with its middle held. A reconstruction may have been missed, and no other thickness was tried."], "structure": {"cell": {"a": 4.873, "c": 8.83}, "sites": [["Mo", "2c", "1/3", "2/3", 0.25], ["Al", "2b", 0, 0, 0.25], ["Al", "2d", "1/3", "2/3", 0.75], ["Al", "6g", 0.6629, 0, 0]], "relaxed_in": "r²SCAN", "starting_structure": "a measured one from the Crystallography Open Database", "slab": {"atoms": 36, "thickness_A": 12.7, "surface_cell": {"a": 4.87, "b": 8.83, "gamma": 90.0}}}, "values": {"mean_surface_energy_J_per_m2": 1.74, "work_function_eV": [4.09, 3.89], "mean_tensile_surface_stress_averaged_over_directions_N_per_m": 0.9, "outer_atoms_move_out_from_slab_middle_A": [{"Mo": -0.21, "Al": {"least": -0.22, "greatest": 0.0}}, {"Al": {"least": -0.26, "greatest": 0.04}}]}, "ground_state": {"method": "r²SCAN", "program": "dft", "energy_above_hull_meV_per_atom": 0, "magnetic_order": "none"}, "notes_on_the_results": {"notes": ["Another cut of this face gives 1.7 J/m²."]}, "run_times": {"this_property": ["The learned potential PET-OMat, first guess at the structure, which DFT may not use (12 atoms): 8 s on 4 vCPUs (Intel Xeon).", "The learned potential PET-OMat, screening and relaxations of candidate slabs, 3 runs (at most 112 atoms): from 29 s (1 face) to 3.2 min (14 faces) on 16 vCPUs (AMD EPYC), summing to 4.4 min.", "r²SCAN relaxation in a fixed cell, 4 runs (cell with vacuum): from 31 s (24 atoms, 64 k-points, 5 steps) to 5.2 min (60 atoms, 25 k-points, 5 steps) on 16 vCPUs, summing to 11 min.", "r²SCAN single point, 6 runs: from 9 s (24 atoms, 144 k-points, cell with vacuum) to 83 s (60 atoms, 49 k-points, cell with vacuum) on 16 vCPUs, summing to 4.2 min.", "r²SCAN single point (12 atoms, 1,152 k-points): 15 s on 4 vCPUs (AMD EPYC).", "Together these used 5.3 vCPU-hours.", "These runs were for 4 cuts of its faces together."]}}